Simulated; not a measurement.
{"formula": "TlZrS2F", "space_group": "P2_1/m", "property": "orbital make-up of the electronic states", "method": {"name": "r²SCAN, with Löwdin's projections of the states", "program": "our DFT code", "known_error": "In our tests on 61 crystals, our DFT code and VASP agreed within 0.05 eV on a centre and 1 point on a share nine times in ten, but another choice of orbitals often changes a share by 10 to 60% of itself, and typically moves a centre by 0.1 eV, or by 0.3 for an early metal's d and 0.7 for a metal's p."}, "notes": ["Our DFT code projects the states on free atoms' orbitals, made orthogonal by Löwdin's method, and our own script averages over energy, so counts and shares are approximate.", "A shell's centre is the mean energy of the middle 80% of its filled states, over all its element's atoms, and its marks are the means around their 10% and 90% points. Its count includes its share of the bonds, so a formally empty shell has one too.", "What a shell has below the lowest energy that is counted, as in the 2s bands of N, O and F, is left out, so its count can be short.", "Energies are from the valence-band top, and states are counted down to −12 eV, or −17 for Tl 6s. A shell may have gaps between its marks, so its centre is a mean and needn't be a level. Weight in a distant band can pull a mark far out, and the centre too.", "The shares of the highest filled and the lowest empty state are means over any states that are degenerate with them. Those within 0.3 eV can differ, since a flatter band nearby can outweigh that state.", "The rest of the states lies in shells that aren't named, such as most elements' outer s, or in no orbital, as between the atoms. Most metals' empty p shells aren't projected on, so their neighbours' counts and shares take in part of that weight.", "These states are calculated without spin–orbit coupling, which would split Tl 6p.", "The remaining notes are on the crystal's structure and ground state.", "The gap in r²SCAN is typically 20 to 30% too narrow, by our tests."], "structure": {"cell": {"a": 7.87, "b": 3.725, "c": 8.613, "beta": 108.28}, "sites": [["Tl", "2e", 0.2193, 0.25, 0.3027], ["Zr", "2e", 0.3287, 0.25, 0.82], ["S", "2e", 0.6471, 0.25, 0.3704], ["S", "2e", 0.6765, 0.25, 0.9672], ["F", "2e", 0.0637, 0.25, 0.7524]], "relaxed_in": "r²SCAN", "starting_structure": "a calculated one from the Alexandria database"}, "values": {"filled_shells": {"Tl 6s": {"electrons_per_atom": 1.9, "centre_eV": -3.83, "lower_mark_eV": -6.1, "upper_mark_eV": -1.1}, "Tl 6p": {"electrons_per_atom": 0.6, "centre_eV": -3.67, "lower_mark_eV": -9.4, "upper_mark_eV": -1.3}, "Zr 4d": {"electrons_per_atom": 2.2, "centre_eV": -3.27, "lower_mark_eV": -6.4, "upper_mark_eV": -1.4}, "S 3p": {"electrons_per_atom": 4.7, "centre_eV": -2.16, "lower_mark_eV": -4.0, "upper_mark_eV": -0.9}, "F 2p": {"electrons_per_atom": 5.5, "centre_eV": -5.04, "lower_mark_eV": -5.9, "upper_mark_eV": -3.8}}, "shares_within_0.3_eV_of_the_valence_band_top_percent": {"S 3p": 80, "Tl 6s": 15, "Tl 6p": 2, "Zr 4d": 1, "F 2p": 1, "the rest": 2}, "shares_within_0.3_eV_of_the_conduction_band_bottom_percent": {"Zr 4d": 74, "S 3p": 14, "Tl 6p": 3, "the rest": 7}, "shares_of_the_highest_filled_state_percent": {"S 3p": 78, "Tl 6s": 18, "Tl 6p": 1, "F 2p": 1, "the rest": 1}, "shares_of_the_lowest_empty_state_percent": {"Zr 4d": 78, "S 3p": 11, "Tl 6p": 4, "the rest": 7}}, "ground_state": {"method": "r²SCAN", "program": "our DFT code", "energy_above_hull_meV_per_atom": 20, "magnetic_order": "none"}, "run_times": {"this_property": ["Our DFT code, r²SCAN single point with density of states (10 atoms, 84 k-points, 840-point k-mesh for the density of states): 28 s on 16 vCPUs (Intel Xeon)."]}}